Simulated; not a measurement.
{"subject": "A step of wet etching: the Sn–O bond of Sn(OH)₂F–OSn(OH)₃, attacked in water by H₃O⁺ (hydrolysis), with 3 further water molecules", "context": "The cluster is a free molecule that stands for one site of SnO₂, with no lattice to hold it. A metal starts with at most four neighbours here, fewer than it has in many solids, and so may react far more easily than its film. Its levels include its uptake of water, which is taken to be fast, so they aren't like for like with a nonmetal's. It can take up only the case's own few waters, which it shares with any second metal, so it may still have too few. The etchant is met in acid baths. Clusters and etchants are crossed systematically, so this needn't be a workable etch, and one step's rate isn't a film's etch rate.", "cluster_smiles": "[OH][Sn]([OH])([OH])[O:2][Sn:1]([OH])([OH])[F]", "etchant_smiles": "[OH3+:3]", "numbered_atoms": "1 is the centre, 2 leaves it, and 3 or an atom like it attacks. Protons on N, O, S and halogens are free to move, so the names are of the starting forms.", "total_charge": 1, "method": {"search": "A learned potential (OrbMol-v2), with a correction for the solvent that we fitted to DFT, searched at random for the complexes, intermediates and saddles, with protons passing directly or by way of the other molecules. It kept only paths on which the named etchant breaks the named bond, though a water may bind the centre too, and which leave the cluster's other bonds whole. So an attack by another of the molecules, on another bond or on a capping group may be faster. It also left out structures with a further bridge to a metal, which can be much lower. Most of that search ran on a quicker network that we taught to copy the potential, which then refined the lowest. A second search tried more of the waters on each metal, and other ways of sharing them and their protons, at the minima and saddles of the likelier paths, and a third did so again at those that then seemed to decide the barrier. DFT converged those that seemed clearly lower, and ωB97M-V chose among them. B3LYP-D4 binds each of a metal's ligands about 10 kJ/mol more weakly than ωB97M-V. That, and its liking for H₃O⁺, were then allowed for in choosing those forms, the paths and the side wells. All structures are closed shells, so no path by way of radicals, or of the solid's own electrons and holes, was searched.", "structures_and_vibrations": "B3LYP-D4 in PySCF, in a C-PCM continuum of water with SMD's radii (but at least 2 Å for metals), then converged the lowest candidates, followed each saddle downhill to both its ends by relaxations in short steps, and gave the vibrations, by differences of its forces. Its basis is def2-SVP on H to F, and def2-TZVP on heavier atoms without the main groups' f functions, with diffuse functions on N, chalcogens and halogens. Every structure, vibration and energy here is from DFT or beyond. ", "energies": "Final energies are single points by PySCF, in the def2-TZVPD basis with density fitting, in SMD's continuum of water at 25 °C, with SMD18's radii for Br and I and at least 2 Å for each metal. Elements past Kr have def2's scalar-relativistic core potentials, and there is no other relativity, no spin–orbit coupling and no counterpoise correction. The second continuum is C-PCM, with 1.2 times the van der Waals radii (1.32 Å for H, and at least 2.4 Å for metals) and no surface tensions. The values in a vacuum are on the same structures. There most ions with two or more negative charges don't bind their last electrons, which only the basis holds in. CCSD(T) is a composite estimate of its basis limit in a vacuum, with ωB97M-V's solvation energy added: Hartree–Fock in quadruple zeta, MP2's correlation extrapolated from triple and quadruple zeta (both by PySCF), and Psi4's DLPNO-CCSD(T) less its local MP2 in triple zeta, with its normal cut-offs, but for a tight one on pairs and looser ones on triples. The bases are jun-cc-pV(n+d)Z for H, B to F and Al to Cl, cc-pwCVnZ for the d block, and aug-cc-pwCVnZ less its highest diffuse shell for the heavier p block, with core potentials from Cu on. The d block's outer cores and the heavier p block's d shells are correlated, and other cores are frozen. On 14 small reactions of ours, the local approximation was 0.014 eV (0.6% of their mean size) from canonical CCSD(T) on average, and at most 0.04 eV (3%), and bound every complex a little too weakly.", "charges_and_bond_orders": "Charges, Wiberg's bond orders (both in intrinsic atomic orbitals) and frontier levels are ωB97M-V's in SMD. Atoms are numbered by their lines in that point's own structure, and angles are in degrees.", "free_energies": "A free energy adds to each method's energy the zero-point and thermal terms of a rigid rotor and harmonic oscillator, with Grimme's free-rotor entropy for soft modes, at 1 mol/L. Each state is the lowest arrangement that was found for it, with no symmetry number or entropy of conformers, so values are for one bond. Changes of conformer and of hydrogen bonds, the moves of protons away from an intermediate's centre or within the reactants' and products' complexes, and a metal's uptake of water are all taken to be fast.", "barriers_and_rates": "The barrier is the largest rise in free energy along the path, from the separate reactants, their complex, or any intermediate that is reached before that rise's top. B3LYP-D4, with estimated thermal terms, judges which minima off the path are so reached. But where such a minimum seemed deep enough to raise the barrier, and its way in lay within about 30 kJ/mol of that top, ωB97M-V at 25 °C settles it for all methods. Every method's barrier is along the path that is lowest by ωB97M-V, which needn't be its own lowest. Rates are Eyring's, with no tunnelling or recrossing. The continuum is that of pure water at 25 °C at every temperature, which is a rough stand-in for a hot or concentrated bath, and its own entropy is counted in the energy. Bringing molecules together costs a gas's entropy here, so a barrier from the separate reactants probably grows too fast with temperature, by roughly 15 kJ/mol in 100 K, and these rates give no reliable activation energy."}, "known_errors": "These calculations missed their check against measurements, in every method. On 31 measured rates of molecules in water, ωB97M-V's barriers are 13 kJ/mol (17%) off on average, which is over a hundredfold in rate. It orders 49 of 53 clearly different pairs of molecules' rates rightly, but its differences are about as far off as the measured ones are large. Against 19 etch rates of Si, Ge and their compounds, each taken as one site's barrier, it's 27 kJ/mol (30%) off, and orders only 16 of 21 clear pairs rightly, so it doesn't predict selectivities. Its 22 activation energies are 30 kJ/mol (51%) too low on average. No molecule tested an oxidation, fluoride's attack on Si, or any bond of Si or Ge but Si–O, and nothing tested HfO₂, ZrO₂, a low-k film or any III–V compound but AlN. For metals, ωB97M-V's barriers are 15 kJ/mol (29%) too low on average for eight exchanges on dissolved Al and Ga. Against nine etch rates of metals' oxides they are 44 (54%) too low, and order only 8 of 14 clear pairs rightly. Water's own path also runs in such a bath, so a barrier above water's doesn't mean that this etchant slows the step. In our own tests, three new searches in place of the one, with an earlier and less thorough way of following them up, moved 102 barriers by 4 kJ/mol (6%) on average, 13 of them by over 10, and by at most 26. Converging and vibrating the structures again in a triple-zeta basis on every atom moved 21 smaller cases' barriers by 1.2 kJ/mol (1.4%) on average, and by at most 4. The forces leave out the grid's response. Adding it, on a finer grid, moved 34 structures' free energies by 0.3 kJ/mol on average (0.4% of a typical barrier), and by at most 3.", "separate_reactants": {"about": "The zero of every level is the cluster alone at 1 mol/L, and the etchant together with its waters at 1 mol/L, each in the continuum. Its metal has taken up no more water there, so the other levels include any that it then binds.", "cluster": {"centre": "Sn6", "centre's_charge": 2.08, "centre's_neighbours": [{"atoms": "Sn6–O5", "group": "O(Sn), which leaves", "length_ang": 1.966, "bond_order": 0.71, "charge": -1.02, "hydrogen_bonds_accepted": 0}, {"atoms": "Sn6–O7", "group": "OH", "length_ang": 1.97, "bond_order": 0.73, "charge": -0.92, "hydrogen_bonds_accepted": 0, "angle_from_the_leaving_atom": 111}, {"atoms": "Sn6–O8", "group": "OH", "length_ang": 1.966, "bond_order": 0.74, "charge": -0.9, "hydrogen_bonds_accepted": 0, "angle_from_the_leaving_atom": 115}, {"atoms": "Sn6–F9", "group": "F", "length_ang": 1.958, "bond_order": 0.55, "charge": -0.64, "hydrogen_bonds_accepted": 0, "angle_from_the_leaving_atom": 106}], "highest_filled_eV": -11.564, "lowest_empty_eV": -0.75}, "etchant_with_its_waters": {"molecules": "H₃O⁺ + 3 H₂O", "highest_filled_eV": -12.24, "imaginary_modes_counted_as_real_per_cm": ["30i"]}}, "mechanism": "hydrolysis, in which the metal's uptake of water isn't counted as a step of its own", "lowest_path_found": [{"point": "the reactants' complex", "molecules": "Sn₂H₁₄O₁₀F⁺", "free_energy_at_25_C_kJ_per_mol": {"ωB97M-V": -110.9, "PBE0-D3(BJ)": -88.4, "r²SCAN-D4": -117.0, "LC-ωPBE-D3(BJ)": -105.0, "ωB97M-V in C-PCM": -119.5}, "energy_without_thermal_terms_by_ωB97M-V_kJ_per_mol": -195.5, "centre": "Sn6", "centre's_charge": 2.03, "centre's_neighbours": [{"atoms": "Sn6–O5", "group": "OH(Sn), which leaves", "length_ang": 2.107, "bond_order": 0.42, "charge": -0.85, "hydrogen_bonds_accepted": 0}, {"atoms": "Sn6–O7", "group": "OH₂", "length_ang": 2.22, "bond_order": 0.31, "charge": -0.69, "hydrogen_bonds_accepted": 0, "angle_from_the_leaving_atom": 90}, {"atoms": "Sn6–O8", "group": "OH", "length_ang": 2.024, "bond_order": 0.57, "charge": -0.87, "hydrogen_bonds_accepted": 1, "angle_from_the_leaving_atom": 86}, {"atoms": "Sn6–F9", "group": "F", "length_ang": 2.0, "bond_order": 0.49, "charge": -0.67, "hydrogen_bonds_accepted": 0, "angle_from_the_leaving_atom": 178}, {"atoms": "Sn6–O11", "group": "OH₂", "length_ang": 2.154, "bond_order": 0.38, "charge": -0.73, "hydrogen_bonds_accepted": 0, "angle_from_the_leaving_atom": 89}, {"atoms": "Sn6–O12", "group": "OH", "length_ang": 1.999, "bond_order": 0.65, "charge": -0.94, "hydrogen_bonds_accepted": 0, "angle_from_the_leaving_atom": 88}]}, {"point": "saddle 1", "what": "Between the two ends of its descents, Sn6–O5 breaks.", "unstable_mode_per_cm": "90i", "that_mode_mostly_changes": ["O5–Sn6"], "free_energy_at_25_C_kJ_per_mol": {"ωB97M-V": -60.4, "PBE0-D3(BJ)": -40.9, "r²SCAN-D4": -66.7, "LC-ωPBE-D3(BJ)": -53.3, "ωB97M-V in C-PCM": -66.6}, "energy_without_thermal_terms_by_ωB97M-V_kJ_per_mol": -147.8, "centre": "Sn6", "centre's_charge": 2.02, "centre's_neighbours": [{"atoms": "Sn6–O5", "group": "OH(Sn), which leaves", "length_ang": 3.014, "bond_order": 0.07, "charge": -0.91, "hydrogen_bonds_accepted": 0}, {"atoms": "Sn6–O7", "group": "OH", "length_ang": 2.017, "bond_order": 0.59, "charge": -0.86, "hydrogen_bonds_accepted": 1, "angle_from_the_leaving_atom": 75}, {"atoms": "Sn6–O8", "group": "OH", "length_ang": 1.99, "bond_order": 0.67, "charge": -0.94, "hydrogen_bonds_accepted": 0, "angle_from_the_leaving_atom": 173}, {"atoms": "Sn6–F9", "group": "F", "length_ang": 2.01, "bond_order": 0.48, "charge": -0.67, "hydrogen_bonds_accepted": 0, "angle_from_the_leaving_atom": 87}, {"atoms": "Sn6–O11", "group": "OH₂", "length_ang": 2.164, "bond_order": 0.37, "charge": -0.73, "hydrogen_bonds_accepted": 0, "angle_from_the_leaving_atom": 86}, {"atoms": "Sn6–O12", "group": "OH", "length_ang": 1.999, "bond_order": 0.65, "charge": -0.91, "hydrogen_bonds_accepted": 1, "angle_from_the_leaving_atom": 63}]}, {"point": "the products' complex", "molecules": "SnH₈O₅F⁺ + SnH₆O₅", "free_energy_at_25_C_kJ_per_mol": {"ωB97M-V": -78.6, "PBE0-D3(BJ)": -65.4, "r²SCAN-D4": -87.3, "LC-ωPBE-D3(BJ)": -75.9, "ωB97M-V in C-PCM": -79.2}, "energy_without_thermal_terms_by_ωB97M-V_kJ_per_mol": -162.4, "centre": "Sn6", "centre's_charge": 2.05, "centre's_neighbours": [{"atoms": "Sn6–O5", "group": "OH(Sn), which leaves", "length_ang": 4.042, "bond_order": 0, "charge": -0.86, "hydrogen_bonds_accepted": 1}, {"atoms": "Sn6–O7", "group": "OH₂", "length_ang": 2.218, "bond_order": 0.32, "charge": -0.69, "hydrogen_bonds_accepted": 0}, {"atoms": "Sn6–O8", "group": "OH", "length_ang": 1.993, "bond_order": 0.66, "charge": -0.93, "hydrogen_bonds_accepted": 0}, {"atoms": "Sn6–F9", "group": "F", "length_ang": 1.998, "bond_order": 0.49, "charge": -0.67, "hydrogen_bonds_accepted": 0}, {"atoms": "Sn6–O11", "group": "OH₂", "length_ang": 2.146, "bond_order": 0.38, "charge": -0.73, "hydrogen_bonds_accepted": 0}, {"atoms": "Sn6–O12", "group": "OH₂", "length_ang": 2.14, "bond_order": 0.39, "charge": -0.72, "hydrogen_bonds_accepted": 0}, {"atoms": "Sn6–O13", "group": "OH", "length_ang": 2.009, "bond_order": 0.59, "charge": -0.86, "hydrogen_bonds_accepted": 1}]}], "barrier": {"at_25_C_kJ_per_mol": {"ωB97M-V": 50.5, "PBE0-D3(BJ)": 47.5, "r²SCAN-D4": 50.2, "LC-ωPBE-D3(BJ)": 51.7, "ωB97M-V in C-PCM": 52.9}, "range_over_the_methods_kJ_per_mol": 5.4, "that_range_as_percent_of_ωB97M-V's_barrier": 11, "by_ωB97M-V_it_runs": "from the reactants' complex to saddle 1", "its_parts_by_ωB97M-V_kJ_per_mol": {"energy_in_a_vacuum": 69.9, "the_continuum": -22.2, "zero_point_energy": 0.8, "thermal_enthalpy": -2.4, "minus_T_times_entropy": 4.5}, "the_same_rise_by_the_structures'_B3LYP-D4_kJ_per_mol": 50.4}, "rates": [{"celsius": 25, "barrier_by_ωB97M-V_kJ_per_mol": 50.5, "log10_of_the_rate_per_second_with_1_mol_per_L_of_etchant": {"ωB97M-V": 3.9, "PBE0-D3(BJ)": 4.5, "r²SCAN-D4": 4.0, "LC-ωPBE-D3(BJ)": 3.7, "ωB97M-V in C-PCM": 3.5}}, {"celsius": 80, "barrier_by_ωB97M-V_kJ_per_mol": 51.5, "log10_of_the_rate_per_second_with_1_mol_per_L_of_etchant": {"ωB97M-V": 5.2, "PBE0-D3(BJ)": 5.7, "r²SCAN-D4": 5.3, "LC-ωPBE-D3(BJ)": 5.1, "ωB97M-V in C-PCM": 4.9}}, {"celsius": 160, "barrier_by_ωB97M-V_kJ_per_mol": 53.1, "log10_of_the_rate_per_second_with_1_mol_per_L_of_etchant": {"ωB97M-V": 6.6, "PBE0-D3(BJ)": 6.9, "r²SCAN-D4": 6.6, "LC-ωPBE-D3(BJ)": 6.4, "ωB97M-V in C-PCM": 6.3}}], "net_reaction": {"about": "That bond's reaction with the neutral reagent, between separate molecules in the continuum with no explicit water, each at 1 mol/L but for water, which is pure. Against eight measured equilibria, ωB97M-V's net reactions are 28 kJ/mol (109%) too favourable for the four in which HF replaces a borate's OH, and 6 (47%) off on average for the rest.", "smiles": "O + [OH][Sn]([OH])([OH])[O][Sn]([OH])([OH])[F] >> [OH][Sn]([OH])([OH])[F] + [OH][Sn]([OH])([OH])[OH]", "free_energy_at_25_C_kJ_per_mol": {"ωB97M-V": -7.9, "PBE0-D3(BJ)": -6.8, "r²SCAN-D4": -6.5, "LC-ωPBE-D3(BJ)": -7.5, "CCSD(T)": -3.4, "ωB97M-V in C-PCM": -5.7}, "energy_without_thermal_terms_by_ωB97M-V_kJ_per_mol": 19.7}, "starts_in_the_search": 14001, "series": ["M(OH)₂F–OM(OH)₃, in which what changes is the element M", "Sn(OH)₂F–OSn(OH)₃ with each etchant"], "structures_ang": {"the separate cluster": ["O -0.708 2.551 1.496", "Sn 0.516 1.326 0.551", "O 2.090 2.367 -0.033", "O 0.858 -0.186 1.799", "O -0.402 0.440 -0.965", "Sn -0.742 -1.487 -1.156", "O -0.110 -2.466 0.432", "O -2.524 -1.957 -1.842", "F 0.331 -2.078 -2.684", "H -0.805 3.397 1.025", "H 2.650 1.856 -0.644", "H 1.758 -0.177 2.167", "H 0.307 -1.806 1.039", "H -3.220 -1.780 -1.185"], "the reactants' complex": ["O -2.867 -1.214 -2.222", "Sn -1.427 -0.228 -1.225", "O -0.171 -1.827 -1.361", "O -2.441 1.506 -1.169", "O 0.195 0.705 -0.172", "Sn 1.520 0.079 1.342", "O 1.243 2.012 2.398", "O -0.141 -0.521 2.329", "F 2.717 -0.555 2.814", "O -2.080 -0.920 0.732", "O 1.652 -1.839 0.369", "O 2.999 0.930 0.299", "O -0.433 0.482 -3.097", "H -3.659 -0.663 -2.327", "H 0.472 0.154 -3.247", "H -2.002 2.150 -0.590", "H 0.340 2.200 2.709", "H 0.044 -1.230 2.966", "H 3.824 0.933 0.811", "H -2.889 -0.489 1.058", "H -1.354 -0.797 1.452", "H 2.514 -2.022 -0.044", "H 0.922 -1.922 -0.372", "H -0.402 1.448 -3.216", "H 0.533 1.482 -0.649", "H 1.542 2.802 1.912", "H -0.654 -2.658 -1.500"], "saddle 1": ["O -0.010 -2.056 -2.542", "Sn -0.740 -0.283 -1.402", "O -1.633 0.386 -3.054", "O 1.077 0.628 -1.576", "O -0.289 -1.233 0.290", "Sn 1.239 0.404 2.307", "O -0.536 1.345 2.123", "O 2.419 1.524 3.453", "F 0.515 -0.835 3.714", "O -1.651 1.237 -0.170", "O 1.859 1.608 0.619", "O 2.258 -1.034 1.364", "O -2.685 -1.349 -1.162", "H -0.006 -2.900 -2.054", "H -1.061 1.018 -3.519", "H 1.142 1.229 -2.336", "H -3.202 -1.498 -1.974", "H 2.347 1.277 4.389", "H -1.710 2.125 -0.562", "H 2.364 -1.807 1.944", "H -1.215 1.324 0.759", "H 1.559 1.251 -0.308", "H 1.571 2.535 0.669", "H -2.646 -2.203 -0.696", "H 0.654 -1.491 0.321", "H -1.165 1.029 2.793", "H -0.455 -2.230 -3.391"], "the products' complex": ["O -0.372 -2.682 -3.452", "Sn 0.151 -1.063 -2.420", "O 0.883 -0.057 -4.007", "O -1.255 0.270 -1.857", "O 1.838 -0.843 -1.337", "Sn 0.219 0.907 1.927", "O -1.347 0.730 3.488", "O 0.070 2.888 2.083", "F 1.642 0.695 3.314", "O -0.478 -2.148 -0.610", "O -1.429 1.039 0.559", "O 1.684 1.038 0.374", "O 0.035 -1.075 1.654", "H -0.714 -3.386 -2.876", "H 0.457 -0.338 -4.833", "H -1.283 1.033 -2.458", "H -1.311 1.405 4.190", "H 0.682 3.229 2.755", "H -1.416 -2.402 -0.591", "H 1.703 1.882 -0.110", "H 1.747 0.274 -0.318", "H -1.321 0.725 -0.421", "H -1.849 1.915 0.532", "H -0.272 -1.700 0.288", "H 2.595 -0.635 -1.911", "H -1.401 -0.134 3.935", "H 0.744 -1.566 2.100"]}, "run_times": ["search by a learned potential (OrbMol-v2) plus a model of solvation (27 atoms): 949 s on 32 vCPUs (AMD EPYC).", "convergence of saddles, with the descents to their ends, by B3LYP-D4 in C-PCM water, in PySCF, 2 runs (27 atoms): 618 to 804 s each on 16 vCPUs (AMD EPYC).", "relaxation of the lowest candidates by B3LYP-D4 in C-PCM water, in PySCF, 3 runs (27 atoms): 379 to 618 s each on 16 vCPUs (AMD EPYC).", "search by a learned potential (OrbMol-v2) plus a model of solvation, 5 runs (13 to 27 atoms): 116 to 883 s each on 16 vCPUs (AMD EPYC, Intel Xeon).", "vibrations by B3LYP-D4 in C-PCM water, in PySCF, 4 runs (27 atoms): 613 to 992 s each on 32 vCPUs (AMD EPYC).", "def2-TZVPD single points in PySCF, in four functionals in SMD water, and in ωB97M-V also in C-PCM and a vacuum, 5 runs (27 atoms): 780 to 876 s each on 8 vCPUs (AMD EPYC, Intel Xeon).", "relaxation of the lowest candidates by B3LYP-D4 in C-PCM water, in PySCF (14 atoms): 300 s on 8 vCPUs (AMD EPYC).", "vibrations by B3LYP-D4 in C-PCM water, in PySCF (14 atoms): 251 s on 16 vCPUs (AMD EPYC).", "relaxation of the lowest candidates by B3LYP-D4 in C-PCM water, in PySCF, 4 runs (3 to 13 atoms): 17 to 130 s each on 4 vCPUs (AMD EPYC).", "vibrations by B3LYP-D4 in C-PCM water, in PySCF, 4 runs (3 to 13 atoms): 7 to 149 s each on 4 vCPUs (AMD EPYC, Intel Xeon).", "search by a learned potential (OrbMol-v2) plus a model of solvation, 3 runs (3 to 9 atoms): 10 to 213 s each on 4 vCPUs (AMD EPYC).", "def2-TZVPD single points in PySCF, in four functionals in SMD water, and in ωB97M-V also in C-PCM and a vacuum, 5 runs (3 to 14 atoms): 18 to 237 s each on 4 vCPUs (AMD EPYC)."]}